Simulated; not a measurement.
{"formula": "C9H16Cl2NO8Pr", "space_group": "P-1", "property": "relaxed structure and formation energy", "method": {"name": "r²SCAN+rVV10", "program": "our DFT code", "known_error": "On molecular and organic crystals with hydrogen in our tests, none with a Hubbard U, it put 14 formation energies 0.1 eV per atom below their measured enthalpies, and made volumes 5% too small, on average. Its competing phases and elements may have used any of our builds. Put on one zero, their energies agreed within 0.13 meV per atom in nine of ten, but about one magnetic run in fifty ended in another state."}, "notes": ["The hull is built from a list of measured and predicted phases of these elements, in the same method. Most of those were relaxed by a learned potential and then loosely by DFT, which in a few left the potential's cell as it was.", "The formation energy leaves out zero-point energy, which matters with so much hydrogen.", "An organic compound can lie far above the hull and still keep, since its bonds change only over high barriers.", "The groups are judged by their atoms' distances, and leave out bonds to metals.", "A label such as H1 counts that element's sites, in the structure's order.", "Our list of phases has no other structure of this formula, so none was compared.", "Pr is calculated as trivalent, with its 4f electrons held in the core, so their moment and levels are left out. Its PAW file is pslibrary's, regenerated with an added f projector that was set by agreement with VASP.", "Holding 4f in the core leaves false steps in formation energy from one lanthanide to the next. In our tests against measurement, and relative to La₂O₃, the sesquioxides in plain r²SCAN are bound too weakly by 0.4 eV for each Pr, 0.25 for Nd and 0.1 for Sm, and too strongly by up to 0.1 for Tb to Er and 0.2 for Tm. Gd's and Lu's, with 4f in the valence, are 0.15 and 0.2 too weak on that scale. The steps are smaller in alloys. The energy above the hull mostly cancels these steps. A frozen 4f shell overstates the lanthanides' contraction. In our r²SCAN tests against measured cells, insulators' volumes were typically 2% too large with Pr or Nd and 1 to 2% too small with Dy to Tm, against 0.5% too large with Y, La or Lu. Pr's filled 4f level can really lie above the anions' bands, and narrow the gap greatly. Pr₂O₃'s measured optical gap is 3.9 eV (quoted by Boust et al., arXiv:2110.00400), while in our test HSE06 gave 5.3 with Pr's 4f shell frozen.", "The gap in r²SCAN+rVV10 is usually too narrow, unless a real 4f level lies inside it."], "structure": {"cell": {"a": 7.085, "b": 9.849, "c": 12.046, "alpha": 98.24, "beta": 104, "gamma": 110.04}, "sites": [["N", "2i", 0.1924, 0.4025, 0.298], ["H", "2i", 0.0485, 0.7844, 0.1252], ["H", "2i", 0.1507, 0.2198, 0.3715], ["H", "2i", 0.1376, 0.1249, 0.6584], ["H", "2i", 0.1597, 0.8639, 0.26], ["H", "2i", 0.1906, 0.3902, 0.125], ["H", "2i", 0.2124, 0.3687, 0.5719], ["H", "2i", 0.2134, 0.1198, 0.2158], ["H", "2i", 0.2329, 0.5907, 0.2335], ["H", "2i", 0.2556, 0.2851, 0.7426], ["H", "2i", 0.2865, 0.6404, 0.602], ["H", "2i", 0.303, 0.7549, 0.4297], ["H", "2i", 0.3197, 0.5674, -0.0067], ["H", "2i", 0.3194, 0.9592, 0.5992], ["H", "2i", 0.4419, 0.2829, 0.2406], ["H", "2i", 0.4926, 0.5664, 0.1028], ["H", "2i", 0.4608, 0.0431, 0.3603], ["Pr", "2i", 0.4816, 0.1094, 0.8694], ["C", "2i", 0.0874, 0.7897, 0.8744], ["C", "2i", 0.1497, 0.3118, 0.1787], ["C", "2i", 0.1848, 0.3379, 0.3894], ["C", "2i", 0.2195, 0.422, 0.4996], ["C", "2i", 0.2331, 0.5491, 0.3119], ["C", "2i", 0.2627, 0.5736, 0.5161], ["C", "2i", 0.2802, 0.2173, 0.1827], ["C", "2i", 0.2712, 0.6376, 0.4211], ["C", "2i", 0.3027, 0.1645, 0.0646], ["O", "2i", 0.156, 0.8887, 0.8225], ["O", "2i", 0.1844, 0.7667, 0.966], ["O", "2i", 0.1829, 0.8229, 0.188], ["O", "2i", 0.2317, 0.2018, 0.9738], ["O", "2i", 0.2747, 0.1925, 0.7152], ["O", "2i", 0.3861, 0.6085, 0.079], ["O", "2i", 0.4095, 0.083, 0.0638], ["O", "2i", 0.4166, 0.9478, 0.6669], ["Cl", "2i", 0.1974, 0.9955, 0.4268], ["Cl", "2i", 0.2607, 0.491, 0.8056]], "relaxed_in": "r²SCAN+rVV10", "before_relaxation": {"source": "a measured one from the Crystallography Open Database", "space_group": "P-1", "cell": {"a": 7.19, "b": 10.042, "c": 12.11, "alpha": 98.04, "beta": 103.19, "gamma": 110.6}, "sites": [["N", "2i", 0.1838, 0.3882, 0.2965], ["H", "2i", 0.074, 0.77, 0.1416], ["H", "2i", 0.1272, 0.2216, 0.3731], ["H", "2i", 0.169, 0.13, 0.6678], ["H", "2i", 0.17, 0.843, 0.2545], ["H", "2i", 0.1852, 0.3679, 0.1274], ["H", "2i", 0.1905, 0.3601, 0.5568], ["H", "2i", 0.2084, 0.1239, 0.2098], ["H", "2i", 0.2459, 0.5763, 0.2505], ["H", "2i", 0.268, 0.268, 0.736], ["H", "2i", 0.284, 0.6092, 0.5873], ["H", "2i", 0.3153, 0.7186, 0.4332], ["H", "2i", 0.322, 0.577, 0.0053], ["H", "2i", 0.34, 0.963, 0.6143], ["H", "2i", 0.4102, 0.2673, 0.2398], ["H", "2i", 0.472, 0.576, 0.096], ["H", "2i", 0.473, 0.041, 0.3521], ["Pr", "2i", 0.4865, 0.1093, 0.8729], ["C", "2i", 0.09, 0.7973, 0.8764], ["C", "2i", 0.1442, 0.3002, 0.1769], ["C", "2i", 0.1652, 0.3224, 0.3857], ["C", "2i", 0.2029, 0.4049, 0.4951], ["C", "2i", 0.2364, 0.5329, 0.3132], ["C", "2i", 0.2585, 0.5529, 0.5133], ["C", "2i", 0.2752, 0.2098, 0.1827], ["C", "2i", 0.2763, 0.6178, 0.4218], ["C", "2i", 0.3069, 0.1606, 0.0673], ["O", "2i", 0.1626, 0.8963, 0.8271], ["O", "2i", 0.1822, 0.7708, 0.9652], ["O", "2i", 0.1912, 0.8123, 0.1922], ["O", "2i", 0.2428, 0.1986, 0.9786], ["O", "2i", 0.2799, 0.1871, 0.7212], ["O", "2i", 0.3844, 0.613, 0.0772], ["O", "2i", 0.4121, 0.0813, 0.0674], ["O", "2i", 0.4228, 0.9522, 0.6705], ["Cl", "2i", 0.1935, 0.9829, 0.4269], ["Cl", "2i", 0.2619, 0.4827, 0.8055]]}}, "values": {"formation_energy_eV_per_atom": -0.862, "energy_above_hull_meV_per_atom": 125, "band_gap_eV": 3.38, "gap_is_direct": true, "least_direct_gap_eV": 3.38, "density_g_per_cm3": 2.14, "volume_Å3_per_atom": 10.03, "magnetic_order_without_4f_moments": "none", "covalent_groups_of_non_metals_per_formula_unit": {"C9H8NO4": 1, "H2O": 4}, "dimensions_of_bonding": 1, "is_polar": false, "nearest_neighbours_Å": {"H–O": 0.97, "H–C": 1.08, "C–O": 1.25, "N–C": 1.35, "H–Cl": 2.05, "Pr–O": 2.44}, "neighbours": {"N": "3 C (2 at 1.35 and 1 at 1.48 Å)", "H1": "1 O at 0.97 Å, facing 1 O at 2.11 Å (O–H···O 154°)", "H2, H5, H6, H7, H8, H10, H11 and H14": "1 C at 1.08 to 1.09 Å", "H3, H4, H9, H12, H13, H15 and H16": "1 O at 0.98 to 0.99 Å, facing 1 Cl at 2.05 to 2.18 Å (O–H···Cl 160 to 172°)", "Pr": "9 O at 2.44 to 2.72 Å", "C1 and C9": "2 O at 1.25 to 1.28 Å (121 to 128° apart) and 1 C at 1.51 to 1.54 Å", "C2": "1 H at 1.09 Å, 1 N at 1.48 Å and 2 C at 1.52 and 1.54 Å", "C3 and C5": "1 H at 1.08 Å, 1 N at 1.35 Å and 1 C at 1.38 Å (N–C–C 120°)", "C4, C6 and C8": "1 H at 1.08 Å and 2 C at 1.38 to 1.39 Å (C–C–C 119 to 120°)", "C7": "2 H at 1.09 Å (108° apart) and 2 C at 1.51 and 1.52 Å (C–C–C 113°)", "O1, O2 and O4": "1 C at 1.25 Å and 1 Pr at 2.44 to 2.72 Å", "O3, O5, O6 and O8": "2 H at 0.97 to 0.99 Å (102 to 107° apart) and 1 Pr at 2.49 to 2.56 Å", "O7": "1 C at 1.28 Å and 2 Pr at 2.44 and 2.54 Å", "Cl1": "4 H at 2.13 to 2.18 Å", "Cl2": "1 H at 2.05 Å"}, "shortest_distances_of_other_pairs_Å": {"Pr–C": 3.0}, "lowest_mixture_of_other_formulas": [{"formula": "H2O", "space_group": "R-3", "share_of_atoms": 0.324, "formation_energy_eV_per_atom": -1.067, "structure_is_from": "the Materials Project"}, {"formula": "C", "share_of_atoms": 0.23}, {"formula": "NH4Cl", "space_group": "P-43m", "share_of_atoms": 0.162, "formation_energy_eV_per_atom": -0.706, "structure_is_from": "the Materials Project"}, {"formula": "PrCl3·6H2O", "space_group": "P2/c", "share_of_atoms": 0.149, "formation_energy_eV_per_atom": -1.404, "structure_is_by_analogy": true}, {"formula": "Pr(CO3)(OH)", "space_group": "P2_12_12_1", "share_of_atoms": 0.095, "formation_energy_eV_per_atom": -2.358, "structure_is_by_analogy": true}, {"formula": "Pr(OH)2Cl", "space_group": "P2_1/m", "share_of_atoms": 0.041, "formation_energy_eV_per_atom": -2.325, "structure_is_by_analogy": true}], "energy_above_that_mixture_meV_per_atom": 125}, "measured": ["Measured at an unlisted temperature: a = 7.190 Å, b = 10.042 Å, c = 12.110 Å, α = 98.04°, β = 103.19° and γ = 110.60° (Cai et al., CrystEngComm, 2013; COD 7210979). The relaxed volume is 4.0% smaller. In the measured cell, the relaxed fractional coordinates put every atom but H within 0.22 Å of its measured place, and every H within 0.41 Å. A measured place of H is often rough, above all where it was found with X-rays, which hardly see H and put it too near the atom that it is bonded to."], "notes_on_the_results": {"notes": ["DFT reaches this structure both by itself and after a learned potential has taken the relaxation's first steps. No distortion of lower symmetry was looked for, except any that an order of spins or orbitals brings, so the crystal may be unstable against one.", "Through its 9 O, Pr shares an edge with 1 Pr. That count leaves out N, C and Cl.", "The strongest bonds, judged by their lengths, form chains and single Cl atoms, and the shortest contact between those is H–Cl at 2.05 Å. Between atoms other than H it is O–Cl at 3.03 Å.", "The formation energy is relative to N₂ molecules, H₂ molecules, double hcp Pr, graphite, O₂ molecules and Cl₂ molecules.", "No moments survive from a start with parallel spins.", "The band gap is direct, at Γ. The conduction bands are as low at the zone-boundary point k = (0, 0.5, 0), to within 0.01 eV. Here k is in the reciprocal axes of the conventional cell."]}, "run_times": {"relaxation_and_ground_state": ["The learned potential PET-OMat, first guess at the structure, which DFT may not use (74 atoms): 40 s on 4 vCPUs (AMD EPYC).", "Our DFT code, r²SCAN+rVV10 single point, 2 runs (74 atoms, spin-polarised): 18 s (12 k-points) and 31 s (18 k-points) on 16 vCPUs (AMD EPYC).", "Our DFT code, r²SCAN+rVV10 relaxation, 4 runs (74 atoms): from 25 s (12 k-points, 6 steps) to 42 s (12 k-points, 13 steps) on 16 vCPUs (AMD EPYC), summing to 2.5 min.", "Our DFT code, r²SCAN+rVV10 single point with band energies, 2 runs (74 atoms, 18 k-points): 31 s (bands at 45 k-points) and 36 s (bands at 94 k-points) on 16 vCPUs (AMD EPYC).", "Together these used 73 vCPU-minutes."]}}